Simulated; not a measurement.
{"title": "Al(CH₃)₃(g) → Al(CH₃)₂* + CH₃*, at the two atoms of one dimer (bare In and bare P) on InP(001)-2×4 with mixed dimers", "sort": "dissociative adsorption", "process": "epitaxy on InP from the vapour, or its doping, pretreatment or contamination", "equation": "Al(CH₃)₃(g) → Al(CH₃)₂* + CH₃*", "surface": "InP(001)-2×4 with mixed dimers: one In–P dimer on a whole layer of paired In atoms. It is clean. The site is the two atoms of one dimer (In and P), which are bare. In the equation, * marks a group on the surface.", "molecules": ["trimethylaluminium"], "series": [{"series": "dissociative adsorption, as the reaction changes (crystal: InP; face: (001)-2×4 with mixed dimers; cover of the other sites: none; at the two atoms of one dimer (bare In and bare P))", "what_changes": "the reaction", "here": "Al(CH₃)₃(g) → Al(CH₃)₂* + CH₃*"}, {"series": "dissociative adsorption, as the crystal changes (reaction: Al(CH₃)₃(g) → Al(CH₃)₂* + CH₃*; face: (001)-2×4 with mixed dimers; cover of the other sites: none; site: the two atoms of one dimer)", "what_changes": "the crystal", "here": "InP, at the two atoms of one dimer (bare In and bare P)"}, {"series": "dissociative adsorption, as the face changes (reaction: Al(CH₃)₃(g) → Al(CH₃)₂* + CH₃*; crystal: InP; cover of the other sites: none)", "what_changes": "the face", "here": "(001)-2×4 with mixed dimers, at the two atoms of one dimer (bare In and bare P)"}], "method": {"slab": "The slab has 7 atomic layers, and was built at the bulk's r²SCAN+rVV10 lattice constants. Its lowest two layers are held, as is the underside's ending of H on three dangling bonds in four. The top's reconstruction and cover were chosen, and weren't tested against others. For this record DFT relaxed all but the 56 held atoms of the slab's 124 (In₅₀P₅₀H₂₄), in a periodic cell of 16.65 by 16.65 Å at 90° (2.77 nm²) that is 27.5 Å high.", "dft": "Plane-wave PAW DFT in our DFT code, with a cutoff of 510 eV (around which the plane waves fade out), the single k-point (0.25, 0.25), Gaussian smearing of 0.02 eV and a dipole correction. Each gas is one molecule in a box, at the same cutoff. Structures were converged on r²SCAN+rVV10's own forces, to 0.03 eV/Å unless a doubt says otherwise, by our optimiser, in which a learned potential only chooses the next point. Each energy is then a single point with a search for lower electronic states, magnetic ones included. The values in HSE06-D3(BJ), rev-vdW-DF2, RPBE and ωB97M-V are such single points on r²SCAN+rVV10's structures, and not those methods' own minima or saddles. RPBE has no dispersion term, so can put a state that dispersion binds, as it does a large adsorbed molecule, far too high.", "search": "Paths were searched with the potential PET-MAD (PET-MAD-S 1.6, learned from r²SCAN without spin), with D3(BJ) added. From 2 choices of reacting atoms it relaxed 102 poses with the bonds half made, tried to climb from 16 of them to saddles, and drove the bonds from 10 other starts, and found 7 paths, repeats included. The choices were of these sorts: Al(CH₃)₂ goes to the In atom and CH₃ to the P atom; Al(CH₃)₂ goes to the P atom and CH₃ to the In atom. 2 of the lowest paths were then tried in DFT. The record gives one that runs downhill from the gas if there is one, and otherwise the lowest, preferring those without side reactions. Each saddle has a negative curvature in DFT, and was followed down on both sides. A lower path, or another reaction altogether, may exist. Any barrier between the gas and the path's start wasn't searched for in DFT.", "zero_point_terms": "They are harmonic, from the vibrations of 19 atoms at and around the reacting bonds, with all the others held. Each is for r²SCAN+rVV10's own states, and needn't suit a method whose value is between others.", "warnings": "The optimiser's points go through the program's interface for dynamics, which can warn of a trajectory's energy whenever the search jumps to an unrelated structure. A real change of electronic state at a given structure shows against its single point, and is then listed as a doubt."}, "known_errors": ["This sort of step missed our check against measurements. Against 3 measured activation energies of hydrides' and HCl's sticking on Si(001) and Ge(001), with zero-point terms added and the lowest of our mechanisms for each, r²SCAN+rVV10 was off by 0.33 eV on average (98% of their mean size), and too low in each. On the same structures the error was 0.26 eV (77%) in HSE06-D3(BJ), 0.21 eV (62%) in rev-vdW-DF2, 0.19 eV (57%) in RPBE. An apparent activation energy of sticking is only a rough measure of the saddle's energy from the gas.", "In 94 random steps of this kind, a second search with two to four times the tries found a path more than 0.1 eV lower, or one with no barrier, in 6, where barriers averaged 1.0 eV. Six slower ones hadn't ended, and neither search can find a mechanism that wasn't among its routes.", "On our structures, mostly of non-metals, VASP's single points repeated 133 of r²SCAN+rVV10's barriers to 0.008 eV on average (1% of their mean size), and 159 reaction energies to 0.012 eV (1%). A finer k-mesh moved such values by under 0.01 eV on average (under 1%), and by 0.17 eV at most.", "Energies are electronic ones, extrapolated to no smearing, with no zero-point, thermal or entropy terms and no spin–orbit coupling. They hold for this slab and coverage, and the slab's size wasn't varied for this case."], "reacting_bonds": {"site_and_mechanism": "Al(CH₃)₂ goes to the P atom and CH₃ to the In atom", "bonds_to_form": ["Al125–P3", "C126–In2"], "bonds_to_break": ["Al125–C126"]}, "outcome": "One saddle was found on the path.", "values": [{"quantity": "barrier", "definition": "The energy of the saddle less that of the path's start.", "eV": {"r²SCAN+rVV10": 0.1, "HSE06-D3(BJ)": 0.07, "rev-vdW-DF2": 0.04, "RPBE": 0.0, "ωB97M-V": 0.03}, "agreement": "The slab's 4 methods with dispersion span 0.07 eV.", "zero_point_term_to_add_eV": {"r²SCAN+rVV10": -0.01}}, {"quantity": "saddle's energy from the gas", "definition": "The energy of the saddle less that of the reactants apart. It's negative where the saddle lies below the gas's level.", "eV": {"r²SCAN+rVV10": -1.07, "HSE06-D3(BJ)": -1.19, "rev-vdW-DF2": -0.85, "RPBE": -0.35, "ωB97M-V": -1.12}, "agreement": "The slab's 4 methods with dispersion agree on the sign, and span 0.34 eV, or 32% of r²SCAN+rVV10's value. RPBE, without dispersion, has the same sign as r²SCAN+rVV10.", "zero_point_term_to_add_eV": {"r²SCAN+rVV10": 0.05}}, {"quantity": "reverse barrier", "definition": "The energy of the saddle less that of the path's end.", "eV": {"r²SCAN+rVV10": 0.0, "HSE06-D3(BJ)": 0.01, "rev-vdW-DF2": 0.04, "RPBE": 0.06, "ωB97M-V": 0.0}, "agreement": "The slab's 4 methods with dispersion span 0.04 eV.", "zero_point_term_to_add_eV": {"r²SCAN+rVV10": 0.0}}, {"quantity": "adsorption energy", "definition": "The energy of the path's start less that of the reactants apart. It's negative where the gas binds, before it reacts. Only places near the reacting sites were searched.", "eV": {"r²SCAN+rVV10": -1.17, "HSE06-D3(BJ)": -1.26, "rev-vdW-DF2": -0.89, "RPBE": -0.36, "ωB97M-V": -1.15}, "agreement": "The slab's 4 methods with dispersion agree on the sign, and span 0.37 eV, or 32% of r²SCAN+rVV10's value. RPBE, without dispersion, has the same sign as r²SCAN+rVV10.", "zero_point_term_to_add_eV": {"r²SCAN+rVV10": 0.06}}, {"quantity": "reaction energy", "definition": "The energy of the path's end less that of the reactants apart. It's negative where the step releases energy. The product is the minimum in which this path ends, and may not be the lowest.", "eV": {"r²SCAN+rVV10": -1.08, "HSE06-D3(BJ)": -1.2, "rev-vdW-DF2": -0.88, "RPBE": -0.41, "ωB97M-V": -1.11}, "agreement": "The slab's 4 methods with dispersion agree on the sign, and span 0.32 eV, or 30% of r²SCAN+rVV10's value. RPBE, without dispersion, has the same sign as r²SCAN+rVV10.", "zero_point_term_to_add_eV": {"r²SCAN+rVV10": 0.05}}], "rate_constants": {"about": "log₁₀ of rates in s⁻¹ over one saddle at one site, by harmonic transition-state theory. Each takes its method's energies, and r²SCAN+rVV10's quantum vibrations of the atoms that the zero-point terms cover, with those under 50 cm⁻¹ raised to that. The spread is that of the methods with dispersion. It isn't the whole error, since tunnelling, other paths, anharmonic motion and the other atoms' entropy are left out. None is given where a barrier is too low for the theory, or from a molecule that the method binds by under 3kT. They haven't been checked against measurements, and aren't rates of growth or etching.", "tables": [{"of": "From the gas over the saddle. It's for a free site and an ideal gas at 1 Torr, and holds while adsorbed molecules mostly desorb again. None is given where they would mostly fill the site.", "rates": [{"celsius": 700, "log10_per_second": {"r²SCAN+rVV10": null, "HSE06-D3(BJ)": null, "rev-vdW-DF2": 4.4, "RPBE": 1.8, "ωB97M-V": null}}]}, {"of": "Backwards from the path's end over the saddle.", "rates": [{"celsius": 400, "log10_per_second": {"r²SCAN+rVV10": null, "HSE06-D3(BJ)": null, "rev-vdW-DF2": 11.9, "RPBE": 11.7, "ωB97M-V": null}}, {"celsius": 550, "log10_per_second": {"r²SCAN+rVV10": null, "HSE06-D3(BJ)": null, "rev-vdW-DF2": 11.9, "RPBE": 11.8, "ωB97M-V": null}}, {"celsius": 700, "log10_per_second": {"r²SCAN+rVV10": null, "HSE06-D3(BJ)": null, "rev-vdW-DF2": 12.0, "RPBE": 11.9, "ωB97M-V": null}}]}]}, "states": {"about": "All of these are r²SCAN+rVV10's, unless a key names another method. An atom's number is its place in the cell, and a bonded neighbour is any atom within about 1.3 times the sum of the covalent radii, which at a saddle can be a mere contact. Energies count from the surface before the step, with any arriving gas far away. An imaginary wavenumber is from DFT's curvature along a direction that the optimiser's model gave, so its size is a lower limit. A slab's gap and edges are those of the whole thin slab at its k-points, surface states and underside included, so they aren't the material's own. Those points omit Γ, so they can overstate even the slab's gap, and serve only to compare states. Where a molecule has no bound empty level, its LUMO is a state of its box. The dipole is the whole cell's, and is positive where its positive end is on top.", "in_order": [{"state": "the surface before the step", "is": "a minimum", "bonded_neighbours_Å": {"In2": "P3 2.56, In11 2.82, In10 2.82", "P3": "In15 2.56, In14 2.56, In2 2.56"}, "bader_charges_e": {"In2": 0.45, "P3": -0.83}, "gap_eV": {"r²SCAN+rVV10": 1.38, "HSE06-D3(BJ)": 1.7}, "band_edges_from_the_vacuum_eV": {"r²SCAN+rVV10": {"highest_filled": -4.67, "lowest_empty": -3.29}, "HSE06-D3(BJ)": {"highest_filled": -4.77, "lowest_empty": -3.07}}, "dipole_e_Å": 0.25}, {"state": "the arriving gas", "is": "a molecule of AlC₃H₉", "lengths_Å": {"Al125–C126": 1.95}, "bonded_neighbours_Å": {"Al125": "C134 1.95, C130 1.95, C126 1.95", "C126": "H128 1.09, H129 1.09, H127 1.10, Al125 1.95"}, "bader_charges_e": {"Al125": 2.35, "C126": -0.75}, "homo_lumo_gap_eV": {"r²SCAN+rVV10": 5.76, "HSE06-D3(BJ)": 6.41}}, {"state": "the path's start", "is": "a minimum", "energy_eV": -1.17, "lengths_Å": {"Al125–P3": 2.43, "C126–In2": 2.43, "Al125–C126": 2.16}, "bonded_neighbours_Å": {"In2": "C126 2.43, P3 2.64, In11 2.81, In10 2.82, Al125 2.98", "P3": "Al125 2.43, In14 2.56, In15 2.56, In2 2.64", "Al125": "C134 1.96, C130 1.97, C126 2.16, P3 2.43, In2 2.98", "C126": "H127 1.09, H129 1.10, H128 1.10, Al125 2.16, In2 2.43"}, "bader_charges_e": {"In2": 0.57, "P3": -1.2, "Al125": 2.35, "C126": -0.69, "sum over the atoms from the gas": 0.13}, "gap_eV": {"r²SCAN+rVV10": 1.38, "HSE06-D3(BJ)": 1.72}, "dipole_e_Å": 0.14, "other_bonds_since_the_reactants": "In2–Al125 formed"}, {"state": "the saddle", "is": "a saddle", "energy_eV": -1.07, "lengths_Å": {"Al125–P3": 2.32, "C126–In2": 2.23, "Al125–C126": 2.81}, "angles_deg": {"C126–Al125–P3": 96, "Al125–C126–In2": 81}, "imaginary_wavenumber_per_cm": 30, "bonded_neighbours_Å": {"In2": "C126 2.23, P3 2.70, In11 2.83, In10 2.83", "P3": "Al125 2.32, In15 2.57, In14 2.58, In2 2.70", "Al125": "C134 1.95, C130 1.95, P3 2.32", "C126": "H127 1.09, H129 1.09, H128 1.09, In2 2.23"}, "bader_charges_e": {"In2": 0.61, "P3": -1.35, "Al125": 2.31, "C126": -0.45, "sum over the atoms from the gas": 0.33}, "gap_eV": {"r²SCAN+rVV10": 1.36, "HSE06-D3(BJ)": 1.7}, "dipole_e_Å": 0.35}, {"state": "the path's end", "is": "a minimum", "energy_eV": -1.08, "lengths_Å": {"Al125–P3": 2.3, "C126–In2": 2.2, "Al125–C126": 3.14}, "bonded_neighbours_Å": {"In2": "C126 2.20, P3 2.72, In11 2.83, In10 2.84", "P3": "Al125 2.30, In15 2.58, In14 2.58, In2 2.72", "Al125": "C134 1.95, C130 1.95, P3 2.30", "C126": "H129 1.09, H127 1.09, H128 1.09, In2 2.20"}, "bader_charges_e": {"In2": 0.63, "P3": -1.36, "Al125": 2.3, "C126": -0.39, "sum over the atoms from the gas": 0.34}, "gap_eV": {"r²SCAN+rVV10": 1.36, "HSE06-D3(BJ)": 1.7}, "dipole_e_Å": 0.38}]}, "structures": {"about": "Positions in Å of the reacting groups and the atoms that hold them, with the vacuum along +z. The slab is periodic in its plane, so two bonded atoms may be printed a cell apart. The minima and saddles are r²SCAN+rVV10's.", "the path's start": "In2 8.40 7.30 15.75; P3 8.39 9.93 15.63; In10 6.11 6.29 14.45; In11 10.68 6.31 14.43; In14 6.35 10.33 14.14; In15 10.45 10.31 14.15; Al125 8.07 9.28 17.95; C126 8.51 7.18 18.17; H127 9.57 7.03 18.38; H128 8.04 7.45 19.13; H129 8.06 6.20 17.98; C130 6.14 9.49 18.27; H131 5.86 9.20 19.28; H132 5.82 10.53 18.13; H133 5.54 8.88 17.58; C134 9.45 10.09 19.09; H135 9.40 9.73 20.12; H136 10.46 9.86 18.73; H137 9.36 11.18 19.11", "the saddle": "In2 8.39 7.19 16.01; P3 8.39 9.85 15.53; In10 6.19 6.30 14.47; In11 10.60 6.33 14.46; In14 6.29 10.33 14.12; In15 10.49 10.31 14.11; Al125 8.38 9.93 17.85; C126 8.40 7.15 18.23; H127 9.32 7.51 18.69; H128 7.53 7.60 18.72; H129 8.35 6.08 18.43; C130 6.64 10.21 18.69; H131 6.64 9.92 19.74; H132 6.37 11.27 18.64; H133 5.85 9.66 18.18; C134 10.10 10.18 18.73; H135 10.09 9.87 19.77; H136 10.91 9.64 18.22; H137 10.38 11.24 18.72", "the path's end": "In2 8.39 7.17 16.06; P3 8.39 9.83 15.52; In10 6.21 6.29 14.47; In11 10.58 6.33 14.46; In14 6.29 10.33 14.11; In15 10.49 10.31 14.10; Al125 8.39 10.32 17.77; C126 8.39 7.23 18.26; H127 9.30 7.71 18.65; H128 7.51 7.73 18.65; H129 8.38 6.20 18.63; C130 6.67 10.60 18.63; H131 6.68 10.34 19.69; H132 6.37 11.65 18.56; H133 5.87 10.01 18.15; C134 10.12 10.58 18.64; H135 10.10 10.30 19.70; H136 10.91 10.00 18.16; H137 10.41 11.63 18.59"}, "run_times": ["relaxations with the learned potential PET-MAD and D3(BJ) (124 atoms): 37 s on 8 vCPUs (AMD EPYC).", "search for the step's paths with the learned potential PET-MAD and D3(BJ) (137 atoms): 3,110 s on 16 vCPUs (AMD EPYC).", "r²SCAN+rVV10 relaxation in our DFT code, with the learned potential PET-MAD choosing the steps, 4 runs (124 to 137 atoms): 104 to 553 s each on 16 vCPUs (AMD EPYC, Intel Xeon).", "r²SCAN+rVV10 single point in our DFT code, with a search for lower electronic states, 7 runs (124 to 137 atoms): 186 to 579 s each on 16 vCPUs (AMD EPYC, AMD EPYC 9R45, Intel Xeon).", "r²SCAN+rVV10 relaxation of a molecule in our DFT code, with the learned potential PET-MAD choosing the steps (13 atoms): 23 s on 8 vCPUs (AMD EPYC).", "r²SCAN+rVV10 single point of a molecule in our DFT code, with a search for lower electronic states (13 atoms): 24 s on 8 vCPUs (AMD EPYC).", "r²SCAN+rVV10 search for saddles and their ends in our DFT code, with the learned potential PET-MAD choosing the steps (137 atoms): 747 s on 16 vCPUs (AMD EPYC).", "rev-vdW-DF2 single point of a molecule in our DFT code, with a search for lower electronic states (13 atoms): 16 s on 8 vCPUs (AMD EPYC).", "RPBE single point of a molecule in our DFT code, with a search for lower electronic states (13 atoms): 10 s on 8 vCPUs (AMD EPYC).", "HSE06-D3(BJ) single point of a molecule in our DFT code, with a search for lower electronic states (13 atoms): 24 s on 8 vCPUs (AMD EPYC).", "ωB97M-V single point of a molecule in our DFT code, with a search for lower electronic states (13 atoms): 51 s on 8 vCPUs (AMD EPYC).", "rev-vdW-DF2 single point in our DFT code, with a search for lower electronic states (124 atoms): 137 s on 16 vCPUs (AMD EPYC).", "RPBE single point in our DFT code, with a search for lower electronic states (124 atoms): 253 s on 16 vCPUs (Intel Xeon).", "HSE06-D3(BJ) single point in our DFT code, with a search for lower electronic states (124 atoms): 2,282 s on 16 vCPUs (Intel Xeon).", "a run of our DFT code that needed more memory, 2 runs (124 to 137 atoms): 1,833 to 2,548 s each on 16 vCPUs (Intel Xeon).", "ωB97M-V single point in our DFT code, with a search for lower electronic states (124 atoms): 4,007 s on 32 vCPUs (AMD EPYC 9755).", "rev-vdW-DF2 single points on 3 structures in our DFT code, with a search for lower electronic states (137 atoms): 724 s on 16 vCPUs (Intel Xeon).", "RPBE single points on 3 structures in our DFT code, with a search for lower electronic states (137 atoms): 780 s on 16 vCPUs (AMD EPYC 9755).", "HSE06-D3(BJ) single points on 3 structures in our DFT code, with a search for lower electronic states (137 atoms): 6,870 s on 16 vCPUs (Intel Xeon).", "ωB97M-V single points on 3 structures in our DFT code, with a search for lower electronic states (137 atoms): 9,667 s on 32 vCPUs (Intel Xeon).", "r²SCAN+rVV10 force constants by finite differences in our DFT code, 4 runs (124 to 137 atoms): 1,588 to 6,430 s each on 16 vCPUs (Intel Xeon, Intel Xeon Platinum 8488C).", "r²SCAN+rVV10 force constants by finite differences in our DFT code (13 atoms): 209 s on 8 vCPUs (AMD EPYC)."]}